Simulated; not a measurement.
{"formula": "Mn2FeGe", "space_group": "F-43m", "property": "surface energy and work function", "of": {"face": "(1 0 0)", "terminations": ["MnGe, with MnFe at 1.49 Å beneath it as cut", "MnFe, with MnGe at 1.49 Å beneath it as cut"]}, "method": {"name": "r²SCAN on a slab", "program": "dft", "known_error": "In our r²SCAN tests on four faces of Fe and Ni, work functions were 0.25 to 1.0 eV too low, and Fe's mean surface energy matched measurement; other magnets' are untested."}, "notes": ["Those differ slightly, which adds to the error of any difference between the runs, and can by itself fail a check.", "The slab was started in the crystal's magnetic order, and no other was tried at the face.", "The surface stress is rough: in our test on one face of a metal, it went from 0.8 to 1.9 N/m with the mesh and the thickness.", "The moments are sizes, for each element's outermost atoms, however deep those lie. Each is within a sphere whose radius is about 0.4 of its atom's shortest bond, so a change in that bond at the face changes the value by that alone.", "The cut breaks 22.9 Mn–Fe (2.55 to 2.97 Å), 22.9 Mn–Ge (2.55 to 2.98 Å), 11.5 Fe–Ge (2.52 Å) and 11.5 Mn–Mn (2.55 Å) bonds per nm², for the two new faces together.", "The slab's two sides differ, so its energy and stress are their means, and any pair of numbers is in the order of the terminations.", "The slab is bare and stoichiometric. A learned potential (PET-OMat) chose its cut and starting positions, from which r²SCAN relaxed it, with its middle held. A reconstruction may have been missed, and no other thickness was tried.", "The remaining notes are on the crystal's structure and ground state.", "r²SCAN puts the magnetic metals Cr, Fe and Co too low in energy beside many of their compounds, so one that has been made can seem unstable, most of all where that element is among its competing phases.", "r²SCAN can give a metal moments that are too large, or that the real one lacks, and can choose the wrong order.", "r²SCAN's large moments on Mn made several metals' volumes over 5% too large in our tests."], "caution": "The crystal's structure or ground state is in some doubt; see the notes after the results.", "structure": {"cell": {"a": 5.907}, "sites": [["Mn", "4a", 0, 0, 0], ["Mn", "4c", 0.25, 0.25, 0.25], ["Fe", "4b", 0.5, 0.5, 0.5], ["Ge", "4d", 0.75, 0.75, 0.75]], "relaxed_in": "r²SCAN", "starting_structure": "a calculated one from the Open Quantum Materials Database", "slab": {"atoms": 32, "thickness_A": 11.8, "surface_cell": {"a": 4.14, "b": 8.43, "gamma": 90.0}}}, "values": {"mean_surface_energy_J_per_m2": 1.61, "work_function_eV": [3.78, 3.91], "mean_tensile_surface_stress_averaged_over_directions_N_per_m": 2.6, "outer_atoms_move_out_from_slab_middle_A": [{"Ge": -0.05, "Mn": 0.16}, {"Fe": 0.06, "Mn": 0.21}], "moment_within_spheres_of_topmost_atoms_μB": [{"Mn": 4.02, "Fe": 2.51}, {"Mn": 4.12, "Fe": 3.03}], "their_moment_within_spheres_in_the_crystal_μB": [{"Mn": 3.26, "Fe": 2.33}, {"Mn": 3.24, "Fe": 2.33}]}, "ground_state": {"method": "r²SCAN", "program": "dft", "energy_above_hull_meV_per_atom": 88, "magnetic_order": "antiferromagnetic"}, "notes_on_the_results": {"notes": ["The remaining notes are on the crystal's structure and ground state.", "Another structure of this formula, one built by analogy with a form of Co₂FeGe, in space group Fm-3m, lies 25 meV per atom below the crystal.", "In its magnetic order, a distortion strains the crystal by up to 1.7% and shifts atoms by up to 0.03 Å, which is averaged out in the structure that is given."]}, "run_times": {"this_property": ["The learned potential PET-OMat, first guess at the structure, which DFT may not use (8 atoms): 9 s on 4 vCPUs (Intel Xeon).", "The learned potential PET-OMat, screening and relaxations of candidate slabs, 3 runs (at most 96 atoms): from 25 s (1 face) to 45 s (7 faces) on 16 vCPUs, summing to 98 s.", "r²SCAN relaxation in a fixed cell (40 atoms, 30 k-points, spin-polarised, cell with vacuum, 8 steps): 2.7 min on 16 vCPUs (AMD EPYC).", "r²SCAN single point, 2 runs (spin-polarised): 82 s (8 atoms, 1,960 k-points) and 3.0 min (40 atoms, 64 k-points, cell with vacuum) on 16 vCPUs (AMD EPYC).", "r²SCAN single point (8 atoms, 2,156 k-points, spin-polarised): 8 s on one H100 GPU.", "r²SCAN single point (8 atoms, 2,048 k-points, spin-polarised): 12 min on 4 vCPUs (Intel Xeon 6975P-C).", "r²SCAN relaxation in a fixed cell, 3 runs (spin-polarised, cell with vacuum): from 53 s (16 atoms, 81 k-points, 9 steps) to 5.6 min (32 atoms, 54 k-points, 10 steps) on 16 vCPUs (AMD EPYC), summing to 8.0 min.", "r²SCAN single point, 4 runs (spin-polarised): from 41 s (16 atoms, 196 k-points, cell with vacuum) to 3.5 min (16 atoms, 1,120 k-points) on 16 vCPUs (AMD EPYC), summing to 8.4 min.", "Together these used 7.5 vCPU-hours and 8 s of an H100.", "These runs were for 4 cuts of its faces together."]}}